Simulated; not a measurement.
{"formula": "MgAs2Te4", "space_group": "R-3m", "property": "lattice thermal conductivity", "of": {"temperature_K": 600}, "method": {"name": "the phonons' Boltzmann equation with three-phonon, four-phonon and isotope scattering, and wave-like tunnelling between branches, on forces from r²SCAN+rVV10", "program": "The DFT code, phono3py 4.13 and FourPhonon 1.3, with our own scripts for the force constants", "known_error": "In our tests near 300 K, some in PBEsol, crystals that were too anharmonic for this method or had imaginary modes came out at 0.3 to 4 times the measured value."}, "notes": ["The crystal is taken as perfectly ordered, and any mixing of its elements on one kind of site, as in a solid solution, would usually lower the conductivity, and greatly if their masses differ widely.", "An element's sites are numbered in the order in which the structure lists them.", "Wavevectors q are in the reciprocal axes of the conventional cell.", "The values leave out spin–orbit coupling.", "The remaining notes are on the crystal's structure and ground state.", "Without spin–orbit coupling, a narrow gap in r²SCAN+rVV10 of a compound of Sb, Te, Hg or Tl can be too wide as well as too narrow."], "caution": "Some of these results are doubtful; see the notes after them.", "structure": {"cell": {"a": 4.106, "c": 40.143}, "sites": [["Mg", "3a", 0, 0, 0], ["As", "6c", 0, 0, 0.423], ["Te", "6c", 0, 0, 0.1276], ["Te", "6c", 0, 0, 0.2904]], "relaxed_in": "r²SCAN+rVV10", "starting_structure": "a calculated one from the Alexandria database"}, "values": {"conductivity_W_per_m_K": null}, "ground_state": {"method": "r²SCAN+rVV10", "program": "dft", "energy_above_hull_meV_per_atom": 55, "magnetic_order": "none"}, "notes_on_the_results": {"notes": ["The conductivity isn't settled, since in displacements as large as thermal motion's at 600 K the cubic forces are 32.2% of the harmonic ones, and we trust force constants of the lattice at rest only up to 30%. The fitted force constants give no imaginary phonon.", "Its phonons' widths are on average 17.6% of their frequencies, counting none as over 100%, where we trust this perturbation theory only up to 8%. Much of the heat would pass by tunnelling between modes, which this method overestimates in a crystal of weakly bound layers, chains or molecules. The solution itself came to 0.77 W/(m K), as a mean over directions. That and the figures below may be far off, and count as no values. In our tests, crystals that were too anharmonic mostly came out at 0.4 to 0.9 times their measured conductivities, but CuI at 4 times. The force constants were fitted to the forces in 114 randomly displaced supercells, with Born charges found by perturbation theory with r²SCAN.", "By direction, the solution came to 0.95 W/(m K) in the plane of a and b, and 0.42 along c. The lowest isn't settled, since much of it is tunnelling between modes, which this method overestimates across weakly bound layers or chains.", "The heat capacity is 1.47 MJ/(m³ K). In displacements as large as classical thermal motion's, the cubic forces are 32% of the harmonic ones. The strongest bonds set that figure, which says little of a loosely held atom. Over all the modes, most of which carry little heat, the phonons' widths are on average 17.6% of their frequencies. Four-phonon collisions make 19% of the scattering of those that carry the heat.", "Half of the heat is carried by phonons below 32 cm⁻¹, and nine tenths below 92, in a spectrum that reaches 261. Half is carried by free paths of over 5.1 nm, in modes that hold 1.3% of the heat capacity. Half is carried by phonons that are faster than 1.8 km/s, and half by those that live longer than 2.7 ps. These medians follow whichever modes still carry the heat, so more scattering can raise them.", "By frequency, in steps of 20 cm⁻¹ from zero, the shares of the heat are 23, 31, 18, 12, 7, 3 and 2%, with 3% above 140. By branch, counted from the lowest at each wavevector, the first 6 carry 24, 20, 24, 5, 4 and 4%, and the other 15 together 19%.", "These are the 8 modes with the largest shares of the heat on this mesh of 1,521 wavevectors, each with its number of equivalent wavevectors, its frequency, speed and lifetime, and their joint share: branch 3 at q = (0, 1/13, 1/3), ×6, 27 cm⁻¹, 3.5 km/s, 7.4 ps, 3.4%; branch 3 at q = (1/13, 0, 0), ×6, 27 cm⁻¹, 3.6 km/s, 5.8 ps, 3.3%; branch 3 at q = (0, 0, 1/3), ×2, 7 cm⁻¹, 2.4 km/s, 110 ps, 2.8%; branch 1 at q = (1/13, 0, 0), ×6, 14 cm⁻¹, 2.1 km/s, 12 ps, 2.4%; branch 2 at q = (1/13, 0, 1/3), ×6, 15 cm⁻¹, 2.0 km/s, 14 ps, 2.2%; branch 3 at q = (0, 1/13, 2/3), ×6, 28 cm⁻¹, 3.0 km/s, 8.2 ps, 2.1%; branch 1 at q = (1/13, 0, 1/3), ×6, 12 cm⁻¹, 1.9 km/s, 15 ps, 2.0%; branch 3 at q = (1/13, 0, 1/3), ×6, 29 cm⁻¹, 3.1 km/s, 5.3 ps, 2.0%. The modes nearest Γ also stand for the longer waves that the mesh misses, so their shares, and those of the lowest frequencies, depend on the mesh. The four-phonon rates are sampled at random, so the lifetime and share of a mode that is scattered mostly that way can be far off.", "It would be 19% higher without four-phonon scattering, the same with one isotope of each element, and 1% lower by relaxation times, which treat every collision as resisting the flow. Tunnelling between modes gives 46% of it, or 0.35 W/(m K), which is left out of the shares of the heat above. Our own correction for the longest sound waves, which phono3py's mesh samples poorly, gives 4% of the conductivity. In grains of 100 nm, whose walls scatter every phonon, it is 0.72 W/(m K), or 94% as much. That includes 0.35 W/(m K) of tunnelling, which was calculated again with the walls' scattering added to the modes' widths. Of the heat in those grains, tunnelling aside, half is carried below 41 cm⁻¹ and nine tenths below 97, and the lowest three branches carry 64%. Tunnelling isn't calculated again for the mean values without four-phonon scattering and with one isotope of each element, but is held at 0.35 W/(m K).", "By the fitted force constants, the lowest optical mode at Γ is 37 cm⁻¹, moving the atoms mostly perpendicular to c, with 63% of its kinetic energy on Te (48% on Te1 and 15% on Te2) and 37% on As; and the lowest mode of the waves that double the cell, at q = (0, 0, 3/2), is 16 cm⁻¹, moving the atoms mostly perpendicular to c, with 67% of its kinetic energy on Te (35% on Te1 and 32% on Te2) and 29% on As. Under 40 cm⁻¹ the fit can be off by tens of cm⁻¹, and can hide a weak instability. A mode can be low because its atoms are heavy, so these shares needn't show which atom is held most loosely.", "At 600 K its phonons are strongly damped. Heat then also shifts their frequencies, which is left out, and can change the value by a third or more.", "A separate calculation of its harmonic spectrum, by frozen waves, found no imaginary mode at its own wavevectors."]}, "run_times": {"this_property": ["Drawing of randomly displaced supercells: 1 s on 4 vCPUs (AMD EPYC).", "r²SCAN+rVV10 single point, 118 runs: from 10 s (21 atoms, 18 k-points) to 40 s (35 atoms, 24 k-points) on 16 vCPUs (AMD EPYC), summing to 40 min.", "r²SCAN DFPT permittivity and Born charges with their ground state (7 atoms, 128 k-points, 432-point k-mesh for the density and further k-points of its own for the field's response): 34 s on 16 vCPUs (AMD EPYC).", "phono3py and FourPhonon, phonon Boltzmann transport with three-phonon scattering and randomly sampled four-phonon processes, after a fit of force constants to given forces (7 atoms, 1,521 three-phonon q-points): 8.2 min on 16 vCPUs (Intel Xeon).", "Together these used 13 vCPU-hours."]}}